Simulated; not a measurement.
{"formula": "HgP2", "space_group": "Pna2_1", "property": "point defect", "of": {"defect": "P vacancy", "site": ["P", "4a", 0.0082, 0.7289, 0.1547]}, "method": {"name": "DD-RSH-CAM supercell at one k-point, with the atoms held where r²SCAN left them after a search in PBEsol, and corrected for its size", "program": "VASP 6.6.1, with our DFT code for the band gap and the permittivities, and pydefect 0.10.1 for the correction", "known_error": "This sort of defect wasn't checked systematically, but donors' levels deeper than 0.1 eV were 0.4 eV from measured ones on average, and anion vacancies' 0.2 eV."}, "notes": ["The remaining notes are on the crystal's structure and ground state.", "The gap in r²SCAN is typically 20 to 30% too narrow, by our tests."], "caution": "Some of these results are doubtful; see the notes after them.", "values": {"host_band_gap_eV": 1.88, "stable_charges": [1, 0, -1], "further_charges_may_be_stable": true, "transition_levels": [{"charges": "+1/0", "above_valence_band_eV": 0.77, "below_conduction_band_eV": 1.12}, {"charges": "0/-1", "above_valence_band_eV": 0.86, "below_conduction_band_eV": 1.03}]}, "structure": {"cell": {"a": 9.863, "b": 5.447, "c": 5.154}, "sites": [["Hg", "4a", 0.1582, 0.1092, 0], ["P", "4a", 0.0082, 0.7289, 0.1547], ["P", "4a", 0.1195, 0.437, 0.3492]], "relaxed_in": "r²SCAN", "starting_structure": "a calculated one from the Open Quantum Materials Database"}, "ground_state": {"method": "r²SCAN", "program": "our DFT code", "energy_above_hull_meV_per_atom": 0, "magnetic_order": "none"}, "notes_on_the_results": {"notes": ["Charges from +3 to −1 were calculated, in a supercell of 48 atoms whose images lie 10.9 Å apart. There, at one mean-value k-point, away from Γ, VASP relaxed 16 defect structures with PBEsol, and then, with r²SCAN, the best at each charge that the defect held. A relaxation stops, often at its first step in the second functional, once it is predicted to gain under 4 meV more in the first or 8 meV in the second, and that gain is counted. One that runs out of steps may have up to 50 meV left. The size correction (after Kumagai and Oba) uses a static permittivity of 14.2 to 16.3 by axis. Of two sites it is on the one that is lowest at a charge of +1, by 0.12 eV in PBEsol. Its other charges were started only there, and on another site its levels may differ.", "VASP then ran DD-RSH-CAM on four of the defect's structures and on the perfect cell, with the atoms held. Those are the states that were stable in r²SCAN or might become so, and the hybrid hasn't tested any other charge. The valence-band top is the perfect cell's highest level, moved by r²SCAN's step from its k-point to the true top, and the gap of 1.9 eV is DD-RSH-CAM's by our DFT code. These values leave out spin–orbit coupling, which widens the ground state's gap by 0.02 eV. DD-RSH-CAM's share of exact exchange falls from 100% at short range to 9% at long range, which is the inverse of the crystal's electronic permittivity, and is half way between at 0.4 Å.", "As the Fermi level rises through the gap, the defect's charge seems to go from +1 to 0, then −1. (+1/0) lies 0.77 eV above the valence-band top and 1.12 eV below the conduction-band bottom. (0/−1) lies 0.86 eV above the valence-band top and 1.03 eV below the conduction-band bottom.", "Counting from the valence-band top, the study from r²SCAN's energies, in HSE06's gap of 1.9 eV, has (+1/0) at 0.65 eV; (0/−1) at 0.87 eV. That puts (+1/0) 1.27 eV and (0/−1) 1.05 eV below HSE06's conduction-band bottom.", "At a charge of +1, its 2 nearest P (at first 2.18 to 2.21 Å away) move about 0.45 Å inwards, and its nearest Hg (at first 2.58 Å away) moves about 0.5 Å outwards. At a charge of 0, with one unpaired electron and 48% of the atoms' spin on two P, its 2 nearest P (at first 2.18 to 2.21 Å away) move about 0.25 Å inwards, and its nearest Hg (at first 2.58 Å away) moves about 0.4 Å outwards. At a charge of −1, its 2 nearest P (at first 2.18 to 2.21 Å away) move about 0.3 Å inwards, and its nearest Hg (at first 2.58 Å away) moves about 0.35 Å outwards.", "The study in r²SCAN has these doubts, which the hybrid hasn't tested. A separate search, for the crystal's doping limits, found this defect lower, with a formation energy at the valence-band top of 4.12 eV at a charge of −2 and 5.56 eV at −3, though perhaps on another site. So a stable charge or a level may be missing or wrong here.", "The charge 0 is stable by only 0.04 eV, which is within this method's error, so it may not be stable at all."]}, "run_times": {"this_property": ["Our DFT code, r²SCAN DFPT permittivity and Born charges with their ground state (12 atoms, 72 k-points, 196-point k-mesh for the density and further k-points of its own for the field's response): 58 s on 16 vCPUs (AMD EPYC).", "Our DFT code, RPA@r²SCAN dielectric matrix at one q-point with its ground state (12 atoms, 4 k-points, 1,155 empty bands, 150 eV screening cutoff): 53 s on 16 vCPUs (AMD EPYC).", "Our DFT code, DD-RSH-CAM single point (12 atoms, 64 k-points): 85 s on 16 vCPUs (AMD EPYC).", "Our DFT code, DD-RSH-CAM's screened stand-in single point with band energies (12 atoms, 64 k-points, bands at 4 k-points): 2.0 min on 16 vCPUs (AMD EPYC).", "Our DFT code, r²SCAN single point (12 atoms, 36 k-points): 10 s on 4 vCPUs (AMD EPYC).", "Our DFT code, HSE06 single point with band energies (12 atoms, 64 k-points, bands at 4 k-points): 1.9 min on 16 vCPUs (AMD EPYC).", "Our DFT code, r²SCAN single point with band energies (12 atoms, 64 k-points, bands at 4 k-points): 13 s on 4 vCPUs (AMD EPYC).", "Our DFT code, r²SCAN DFPT Γ-point phonons, permittivity and Born charges with their ground state (12 atoms, 72 k-points, 196-point k-mesh for the density and further k-points of its own for the field's response): 87 s on 16 vCPUs (AMD EPYC).", "pydefect, finite-size charge corrections, 20 runs: 1 to 3 s each on 4 vCPUs, summing to 40 s.", "Its runs, timed or not, include those on the perfect crystal, and the semilocal search for the defect's structures."]}}